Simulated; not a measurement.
{"formula": "PbMgIn2Br6", "space_group": "R3", "property": "refractive index and optical absorption", "method": {"name": "r²SCAN with spin–orbit coupling, by independent particles, with the shift that would give HSE06's gap without the coupling, and without excitons, local fields or phonons", "program": "dft", "known_error": "In our tests it missed 15 measured gaps of compounds of Tl, Pb or Bi by 0.4 eV on average, mostly too low, and eight refractive indices were 4% too high."}, "notes": ["Each transition is smeared by 0.1 eV, which limits how well an onset is placed.", "In our tests on five halides of Tl or Pb, HSE06's gap with the coupling was 0.4 to 1.0 eV narrower than the measured one.", "The remaining notes are on the crystal's structure and ground state.", "Without spin–orbit coupling, the gap in r²SCAN+rVV10 of a halide of Tl or Pb is typically about 10% too narrow.", "With spin–orbit coupling a gap in r²SCAN+rVV10 is usually too narrow, so it needn't be nearer the real one than the gap without."], "values": {"refractive_index_at_long_wavelengths": 2.16, "electronic_permittivity": 4.66, "refractive_index_at_589_nm": 2.29, "refractive_index_at_589_nm_by_polarisation": {"across c": 2.31, "along c": 2.23}, "birefringence_at_long_wavelengths": 0.071, "birefringence_at_589_nm": 0.086, "abbe_number": 11, "onset_of_direct_absorption_at_1_per_μm_eV": 3.17, "onset_above_band_gap_eV": 0.15, "onset_of_direct_absorption_at_10_per_μm_eV": 3.36, "direct_absorption_at_589_nm_per_μm": 0, "efficiency_of_an_ideal_solar_cell_0.5_μm_thick_by_direct_absorption_percent": 2.7}, "structure": {"cell": {"a": 7.846, "c": 18.437}, "sites": [["Pb", "3a", 0, 0, 0], ["Mg", "3a", 0, 0, 0.4986], ["In", "3a", 0, 0, 0.2717], ["In", "3a", 0, 0, 0.7713], ["Br", "9b", 0.017, 0.424, 0.2408], ["Br", "9b", 0.094, 0.7242, 0.0771]], "relaxed_in": "r²SCAN+rVV10", "starting_structure": "a calculated one from the Alexandria database"}, "ground_state": {"method": "r²SCAN+rVV10", "program": "dft", "energy_above_hull_meV_per_atom": 67, "magnetic_order": "none"}, "notes_on_the_results": {"notes": ["Every transition is moved up by 0.40 eV, which without the coupling would make the least direct gap 3.51 eV, as in HSE06. The coupling narrows r²SCAN's least direct gap by 0.35 eV, to 2.75 eV, which the shift makes 3.15 eV. It narrows r²SCAN's band gap by 0.45 eV, and the same change turns the 3.47 eV in HSE06 into 3.02 eV.", "The polarisations' onsets lie close together: their spread, from where one reaches 1 per μm to where all do, is 0.02 eV.", "Up to 10 eV, the mean ε₂, smoothed by 0.1 eV, has peaks of 1.7 at 3.5 eV and 8.4 at 5.7 eV.", "Sunlight (AM1.5G) offers 1.8 mA/cm² above the band gap of 3.02 eV, of which a film 500 nm thick on a mirror, with no reflection at its front, absorbs 1.1 by direct transitions. With only the radiative loss of a perfect absorber with that gap, a film's efficiency would be 2.7%.", "Without the coupling, by the same functional and shift, absorption would reach 1 per μm at 3.59 eV, which is 0.12 eV above its band gap of 3.47 eV; the spread between polarisations would be 0.12 eV; the index at 589 nm would be 2.24; the Abbe number would be 14.2; a film's efficiency would be 1.0%."]}, "run_times": {"this_property": ["r²SCAN single point, 2 runs (10 atoms): 7 s (3×3×3 k-mesh) and 19 s (5×5×5 k-mesh) on 4 vCPUs (Intel Xeon).", "r²SCAN single point with band energies, 2 runs (10 atoms, 3×3×3 k-mesh): 13 s (bands at 25 k-points) and 25 s (bands at 48 k-points) on 4 vCPUs (Intel Xeon).", "HSE06 single point with band energies (10 atoms, 16 k-points, bands at 2 k-points): 15 s on 16 vCPUs (Intel Xeon).", "r²SCAN+SOC single point with band energies (10 atoms, 3×3×3 k-mesh, with a search for the band edges over many further k-points): 5 s on 16 vCPUs (Intel Xeon).", "r²SCAN+SOC single point with independent-particle optics (10 atoms, 4×4×4 k-mesh, 12×12×12 k-mesh for the optics, 206 bands): 7.3 min on 16 vCPUs (Intel Xeon).", "r²SCAN single point with independent-particle optics (10 atoms, 4×4×4 k-mesh, 12×12×12 k-mesh for the optics, 103 bands): 66 s on 16 vCPUs (Intel Xeon).", "r²SCAN single point with independent-particle optics (10 atoms, 4×4×4 k-mesh, 103 bands, k·p interpolation between the k-points): 68 s on 4 vCPUs (Intel Xeon).", "Together these used 2.5 vCPU-hours."]}}